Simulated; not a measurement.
{"formula": "Zr3ZnC", "space_group": "Cmcm", "property": "Bader charges", "method": {"name": "r²SCAN, with Bader's analysis of the density", "program": "our DFT code", "known_error": "In our tests on over 100 crystals, our DFT code's and VASP's mean charges of an element differed by 0.01 e in the median, and by about 0.3 e at most, in perchlorates, where our DFT code's match a calculation with all the electrons."}, "notes": ["Sites are numbered by element in the order of the structure's list, and are given only where an element's atoms differ by 0.05 e or more.", "A Bader charge is not an oxidation state: in a salt it's usually smaller, and in an alloy it also counts how the atoms share the space.", "Our own script averages the atoms' charges, and gives any maximum of the density on a bond between two like atoms of a non-metal or metalloid to those atoms.", "Electrons between the atoms, as in an electride, count as an atom's unless the density has a maximum there."], "values": {"mean_charges_e": {"Zr": 1.31, "Zn": -1.64, "C": -2.29}, "charges_of_unlike_sites_e": {"Zr1": 1.19, "Zr2": 1.37}, "mean_basin_volumes_Å3": {"Zr": 16.4, "Zn": 24.5, "C": 15.1}}, "structure": {"cell": {"a": 3.385, "b": 11.599, "c": 9.041}, "sites": [["Zr", "4c", 0, 0.0505, 0.25], ["Zr", "8f", 0, 0.3725, 0.0496], ["Zn", "4c", 0, 0.7465, 0.25], ["C", "4a", 0, 0, 0]], "relaxed_in": "r²SCAN", "starting_structure": "a calculated one, made by putting other elements into a structure from the Materials Project or the Crystallography Open Database and relaxing it with the learned potential PET-OMat"}, "ground_state": {"method": "r²SCAN", "program": "our DFT code", "energy_above_hull_meV_per_atom": 0, "magnetic_order": "none"}, "run_times": {"this_property": ["Our DFT code, r²SCAN single point with Bader charges (10 atoms, 576 k-points): 41 s on 4 vCPUs (AMD EPYC)."]}}